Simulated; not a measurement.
{"formula": "CsTl2U3Se8", "space_group": "Cm", "property": "magnetic ground state among collinear orders", "method": {"name": "r²SCAN+rVV10", "program": "dft", "known_error": "On compounds of Ce, Yb and the actinides in our tests, it told rightly whether a magnet has a net moment or is an antiferromagnet in 29 of 41, and gave moments to 30 of 43 that have no magnetic order. Its competing phases and elements may have used any of our builds. Put on one zero, their energies agreed within 0.13 meV per atom in nine of ten, but about one magnetic run in fifty ended in another state."}, "notes": ["The moments are spins alone, and a site's is that within a sphere whose radius is about 0.4 of its atom's shortest bond.", "A label such as U2 counts that element's sites, in the structure's order.", "The values with spin–orbit coupling rest on a further run, with no atom moved and the spins started along c. All the others leave it out. A small change in an actinide's spin doesn't show that the coupling matters little.", "The polarisation is averaged over about 0.1 eV.", "A partly filled 5f shell has several states in r²SCAN, and a calculation can end in one that is up to 0.1 eV per atom above the lowest, with another gap and another ranking of the magnetic orders. An order of the 5f electrons can distort a crystal far more here than it really does: in our tests it strained a cubic one by 3.5%.", "The moments on uranium are the spins alone, without the orbital moment, which opposes the spin and is usually as large or larger. The real moments on uranium, and their order, may be quite different, or they may vanish.", "The ground state's two gaps alone don't show whether spin–orbit coupling has inverted the bands.", "r²SCAN+rVV10 can give a metal moments that are too large, or that the real one lacks, and can choose the wrong order."], "caution": "Some of these results are doubtful; see the notes after them.", "values": {"magnetic_order": "ferromagnetic", "kind_of_order_is_decided_in_this_method": false, "net_moment_μB_per_formula_unit": 5.0, "magnetisation_T": 0.12, "site_moments_μB": {"U2": 1.83, "U1": 1.72, "Se3": -0.09, "Se2": -0.08, "Se5": -0.09, "Se1": -0.1, "Se6": -0.09, "Se4": -0.1}, "spin_polarisation_at_fermi_level_percent": 100, "whole_band_gap_of_the_insulating_spin_eV": 2.07, "with_spin_orbit": {"sizes_of_spin_moments_μB": {"U": {"from": 1.53, "to": 1.71}}, "net_spin_moment_μB_per_formula_unit": 4.71}, "without_it_on_the_same_k_points": {"sizes_of_spin_moments_μB": {"U": {"from": 1.71, "to": 1.83}}, "net_spin_moment_μB_per_formula_unit": 5.0}, "list_of_orders": [{"order": "spins opposed in none of the U1–U2 pairs at 4.16 Å, none of the U2–U2 pairs at 4.18 Å and all at 8.29 Å", "energy_meV_per_magnetic_atom": -0.1}, {"order": "parallel spins", "energy_meV_per_magnetic_atom": 0}, {"order": "spins opposed in 1/4 of the U1–U2 pairs at 4.16 Å, none of the U2–U2 pairs at 4.18 Å and half at 8.29 Å", "energy_meV_per_magnetic_atom": 13.2}, {"order": "spins opposed in all of the U1–U2 pairs at 4.16 Å, none of the U2–U2 pairs at 4.18 Å and none at 8.29 Å", "energy_meV_per_magnetic_atom": 45}]}, "structure": {"cell": {"a": 14.324, "b": 8.443, "c": 10.647, "beta": 128.97}, "sites": [["Cs", "2a", 0, 0, 0], ["Tl", "2a", 0.2813, 0, 0.9485], ["Tl", "2a", 0.6077, 0, 0.1532], ["U", "2a", 0.274, 0, 0.5371], ["U", "4b", 0.0193, 0.2522, 0.5262], ["Se", "2a", 0.0117, 0, 0.6881], ["Se", "2a", 0.0195, 0, 0.3458], ["Se", "2a", 0.5256, 0, 0.7179], ["Se", "2a", 0.5274, 0, 0.3628], ["Se", "4b", 0.27, 0.23, 0.7198], ["Se", "4b", 0.2705, 0.2244, 0.3424]], "relaxed_in": "r²SCAN+rVV10", "starting_structure": "a calculated one from the Alexandria database"}, "ground_state": {"method": "r²SCAN+rVV10", "program": "dft", "energy_above_hull_meV_per_atom": 76}, "notes_on_the_results": {"notes": ["By their coarse meshes of k-points, the list's energies can be several meV off.", "The crystal's relaxation began in space group R3m with 14 atoms in the primitive cell, and didn't keep that symmetry.", "The magnetic order is undecided, since the lowest states are too close to rank with confidence. One of them has opposed spins and no net moment, and the values are for another.", "This is the lowest state found from 22 collinear starts. The list's distances and energies, per U, are from rougher runs with fewer k-points, on one structure close to the final one. The differences below zero are too small for those runs to tell, and the lowest had no final run. The list leaves out further states, from +16.8 up.", "The states in the list of orders may have different fillings of the f orbitals, and much of their differences in energy may not be a coupling of the spins.", "Parallel spins gain 93 meV per U by a distortion that changes the crystal's symmetry, to which an opposed order led. Much of that gain may come from another filling of the f orbitals, and not from the atoms' moves.", "It is a half-metal, with its gap in the minority spin. r²SCAN puts the filled 5f levels of uranium too high and the empty ones too low, which can close a gap, and then makes its magnetic order and spin polarisation unreliable.", "The ground state's bands, in r²SCAN+rVV10, touch or overlap only slightly, and that functional can close a real gap."]}}